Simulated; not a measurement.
{"formula": "K2P3", "space_group": "Fddd", "property": "core-level shift in X-ray photoemission", "of": {"line": "K 2p", "reference": "potassium, in space group 229"}, "method": {"name": "r²SCAN without spin–orbit coupling, with a core electron taken out of one atom in a supercell of 60 atoms, and the valence electrons relaxed (ΔSCF). Our own script subtracts the reference crystal's result", "program": "VASP 6.6.1, with our DFT code and pydefect 0.10.1 for a charged supercell's images", "known_error": "In our tests on 31 lines of mostly covalent crystals with a gap and no oxygen or halogen, it missed the measured shifts by 0.3 eV on average, usually too high, and by about 0.9 in diamond, AlN and ZnS, while in ionic oxides most shifts were about 1 eV too high."}, "notes": ["The hole leaves the supercell charged. The screening part includes a correction of +0.38 eV for its periodic images, with the electrons' permittivity of 3.6 to 5.2 that our DFT code gives in r²SCAN.", "Counted from the valence band's top, as the known error's measurements of such crystals are too, a shift tells as much of that top as of the atom's charge. Counted from the Fermi level, as most spectra are, the line would lie higher by up to that top's real distance from the conduction band. The top is r²SCAN's, whose error differs between kinds of state, so a small shift between two crystals with unlike tops may be the functional's.", "The sites of K are numbered as the structure lists them, and a value without a site is the mean over its atoms.", "A positive shift is a higher binding energy than the reference's. The initial-state part is from the level's depth in the ground state, and the screening part is positive where the hole is screened less well than in the reference. Satellites, vibrations and surfaces are left out.", "The level's depth is from the crystal's own cell, and the screening part from two runs of the supercell with the same settings, with the hole and without. There the hole's atom is a species of its own, and the others may have softer PAW files.", "The reference was calculated at its measured structure.", "The remaining notes are on the crystal's structure and ground state.", "The gap in r²SCAN+rVV10 is typically 20 to 30% too narrow, by our tests."], "values": {"binding_energy_from_the_valence_band_top_eV": 293.46, "binding_energy_shift_eV": -1.14, "initial_state_part_eV": -1.85, "screening_part_eV": 0.71, "binding_energy_from_the_valence_band_top_by_site_eV": {"K1": 293.71, "K2": 293.21}, "binding_energy_shift_by_site_eV": {"K1": -0.89, "K2": -1.39}, "initial_state_part_by_site_eV": {"K1": -1.62, "K2": -2.07}, "screening_part_by_site_eV": {"K1": 0.73, "K2": 0.68}, "counted_from": "the valence band's top", "reference_counted_from": "the Fermi level"}, "structure": {"origin_choice": 2, "cell": {"a": 8.242, "b": 14.646, "c": 18.573}, "sites": [["K", "16g", 0.125, 0.125, 0.2508], ["K", "16g", 0.125, 0.125, 0.4891], ["P", "16f", 0.125, 0.4782, 0.125], ["P", "32h", 0.1021, 0.3014, 0.8769]], "relaxed_in": "r²SCAN+rVV10", "starting_structure": "a calculated one from the Materials Project"}, "ground_state": {"method": "r²SCAN+rVV10", "program": "our DFT code", "energy_above_hull_meV_per_atom": 0, "magnetic_order": "none"}, "run_times": {"this_property": ["Our DFT code, r²SCAN DFPT permittivity and Born charges with their ground state (20 atoms, 32 k-points, further k-points of its own for the field's response): 29 s on 16 vCPUs (Intel Xeon).", "pydefect, image-charge correction: 2 s on 4 vCPUs (AMD EPYC).", "Its runs, timed or not, include those on its reference."]}}